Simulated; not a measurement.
{"formula": "Mg4CdS5", "space_group": "I-4m2", "property": "lattice thermal conductivity", "of": {"temperature_K": 300}, "method": {"name": "the phonons' Boltzmann equation with three-phonon, four-phonon and isotope scattering, and wave-like tunnelling between branches, on forces from r²SCAN", "program": "The DFT code, phono3py 4.13 and FourPhonon 1.3, with our own scripts for the force constants", "known_error": "In our test of r²SCAN near 300 K on 44 crystals that are bonded in three dimensions, it lay typically 13% above single crystals' measured values and 50% above polycrystals', and one in ten was off by a factor of 2."}, "notes": ["Mg and Cd are ordered here on sites with like surroundings, over which a real sample may mix them at random. The conductivity is the ordered model's. Scattering by disorder is left out, so the disordered alloy's may be several times lower, above all where it mixes unlike masses.", "The conductivity is a mean over directions, for the perfect lattice as it is at 0 K, whether or not that survives to this temperature.", "The force constants were fitted to the forces in 128 randomly displaced supercells, with Born charges found by perturbation theory with r²SCAN.", "The strongest bonds set the cubic forces' share, which says little of a loosely held atom.", "The carriers' medians are weighted by the heat that each mode carries, and that of the free path needn't be the product of the other two. These medians follow whichever modes still carry the heat, so more scattering can raise them.", "The carriers' speed along a direction is only its part that way, and the figures that name no direction are of the mean.", "Branches are counted from the lowest at each wavevector.", "The phonons' mesh has 1,014 wavevectors, and a listed mode's share of the heat is that of all its equivalent wavevectors together. The modes nearest Γ also stand for the longer waves that the mesh misses, so their shares, and those of the lowest frequencies, depend on the mesh.", "Tunnelling between branches is in the conductivity, and is left out of the shares of the heat and of the medians.", "The grains' walls are taken to scatter every phonon. The values by axis within one grain have the bulk crystal's tunnelling.", "An element's sites are numbered in the order in which the structure lists them.", "Wavevectors q are in the reciprocal axes of the conventional cell.", "The remaining notes are on the crystal's structure and ground state.", "The gap in r²SCAN is typically 20 to 30% too narrow, by our tests."], "values": {"conductivity_W_per_m_K": 12, "conductivity_by_axis_W_per_m_K": {"a": 15, "b": 15, "c": 6.0}, "isotopically_pure_conductivity_W_per_m_K": 13, "conductivity_in_100_nm_grains_W_per_m_K": 7.1, "conductivity_by_axis_within_one_100_nm_grain_W_per_m_K": {"a": 9.8, "b": 9.8, "c": 1.8}, "frequency_below_which_heat_is_carried_in_100_nm_grains_cm-1": {"50%": 106, "90%": 189}, "percent_of_heat_by_the_lowest_three_branches_in_100_nm_grains": 25, "lattice_thermal_diffusivity_mm2_per_s": 7.8, "isochoric_heat_capacity_MJ_per_m3_K": 1.58, "heat_carriers": {"median_free_path_nm": 38, "median_speed_km_per_s": 2.7, "median_lifetime_ps": 15, "percent_of_heat_capacity_that_carries_half_the_heat": 3.4}, "heat_carriers_along_the_best_direction": {"median_speed_km_per_s": 2.0, "median_lifetime_ps": 13, "percent_of_heat_capacity_that_carries_half_the_heat": 3.1}, "heat_carriers_along_the_worst_direction": {"median_speed_km_per_s": 2.7, "median_lifetime_ps": 130, "percent_of_heat_capacity_that_carries_half_the_heat": 0.05}, "frequency_below_which_heat_is_carried_cm-1": {"50%": 71, "90%": 161}, "percent_of_heat_by_frequency_cm-1": {"0 to 25": 20, "25 to 50": 20, "50 to 75": 10, "75 to 100": 12, "100 to 125": 15, "125 to 150": 10, "150 to 175": 5, "175 to 200": 2, "200 to 225": 1, "over 225": 4}, "percent_of_heat_by_branch": {"1": 16, "2": 19, "3": 12, "4": 9, "5": 7, "6": 6, "7 to 30": 32}, "modes_that_carry_the_most_heat": [{"branch": 2, "at": "q = (1/13, 0, 0)", "equivalent_wavevectors": 4, "frequency_cm-1": 23, "speed_km_per_s": 3.5, "lifetime_ps": 200, "percent_of_heat": 3.2}, {"branch": 2, "at": "q = (1/13, 0, 1/3)", "equivalent_wavevectors": 8, "frequency_cm-1": 19, "speed_km_per_s": 2.9, "lifetime_ps": 180, "percent_of_heat": 3.0}, {"branch": 3, "at": "q = (1/13, 0, 0)", "equivalent_wavevectors": 4, "frequency_cm-1": 36, "speed_km_per_s": 4.8, "lifetime_ps": 100, "percent_of_heat": 2.9}, {"branch": 3, "at": "q = (0, 0, 1/3)", "equivalent_wavevectors": 2, "frequency_cm-1": 20, "speed_km_per_s": 5.2, "lifetime_ps": 300, "percent_of_heat": 2.5}, {"branch": 2, "at": "q = (0, 0, 1/3)", "equivalent_wavevectors": 2, "frequency_cm-1": 13, "speed_km_per_s": 3.2, "lifetime_ps": 630, "percent_of_heat": 2.0}, {"branch": 1, "at": "q = (0, 0, 1/3)", "equivalent_wavevectors": 2, "frequency_cm-1": 13, "speed_km_per_s": 3.2, "lifetime_ps": 630, "percent_of_heat": 2.0}, {"branch": 1, "at": "q = (1/13, 0, 1/3)", "equivalent_wavevectors": 8, "frequency_cm-1": 18, "speed_km_per_s": 2.5, "lifetime_ps": 140, "percent_of_heat": 1.7}, {"branch": 1, "at": "q = (1/13, 1/13, 1/3)", "equivalent_wavevectors": 8, "frequency_cm-1": 23, "speed_km_per_s": 2.9, "lifetime_ps": 100, "percent_of_heat": 1.5}], "heat_capacity_weighted_anharmonic_linewidth_percent_of_frequency": 0.9, "cubic_forces_at_classical_thermal_displacements_percent_of_harmonic": 21, "four_phonon_percent_of_heat_carrying_phonons_scattering": 11, "tunnelling_percent_of_conductivity": 1}, "structure": {"cell": {"a": 4.037, "c": 28.479}, "sites": [["Mg", "4e", 0, 0, 0.2009], ["Mg", "4e", 0, 0, 0.3974], ["Cd", "2a", 0, 0, 0], ["S", "2c", 0, 0.5, 0.25], ["S", "4f", 0, 0.5, 0.054], ["S", "4f", 0, 0.5, 0.6518]], "relaxed_in": "r²SCAN", "starting_structure": "a calculated one, made by putting other elements into a structure from the Materials Project or the Crystallography Open Database and relaxing it with the learned potential PET-OMat"}, "ground_state": {"method": "r²SCAN", "program": "dft", "energy_above_hull_meV_per_atom": 27, "magnetic_order": "none"}, "notes_on_the_results": {"notes": ["The conductivity would be 14% higher without four-phonon scattering, and 5% lower in the relaxation-time approximation.", "Our own correction for the longest sound waves, which phono3py's mesh samples poorly, gives 8% of the conductivity.", "By the fitted force constants, the lowest optical mode at Γ is 56 cm⁻¹, moving the atoms mostly perpendicular to c, with 51% of its kinetic energy on Cd, 30% on S (12% on S3 and 10% on S2) and 19% on Mg (15% on Mg1); and the lowest mode of the waves that double the cell, at the zone-boundary point q = (0, 0, 1), is 32 cm⁻¹, moving the atoms mostly perpendicular to c, with 63% of its kinetic energy on Cd, 27% on S (18% on S2) and 10% on Mg. Under 40 cm⁻¹ the fit can be off by tens of cm⁻¹, and can hide a weak instability.", "A separate calculation of its harmonic spectrum, by frozen waves, found no imaginary mode at its own wavevectors.", "The remaining notes are on the crystal's structure and ground state.", "Another structure of this formula, one from Alexandria in space group P3m1, lies 6 meV per atom below the crystal."]}, "run_times": {"this_property": ["Drawing of randomly displaced supercells: 2 s on 4 vCPUs (Intel Xeon).", "r²SCAN single point, 76 runs: from 8 s (40 atoms, 2×2×2 k-mesh) to 21 s (50 atoms, 18 k-points) on 16 vCPUs, summing to 14 min.", "r²SCAN single point, 56 runs: from 16 s (30 atoms, 12 k-points) to 25 s (40 atoms, 6 k-points) on 4 vCPUs (AMD EPYC), summing to 19 min.", "r²SCAN DFPT permittivity and Born charges with their ground state (10 atoms, 49 k-points, further k-points of its own for the field's response): 43 s on 4 vCPUs (AMD EPYC).", "phono3py and FourPhonon, phonon Boltzmann transport with three-phonon scattering and randomly sampled four-phonon processes, after a fit of force constants to given forces (10 atoms, 1,014 three-phonon q-points): 5.5 min on 16 vCPUs (AMD EPYC).", "Together these used 6.5 vCPU-hours."]}}